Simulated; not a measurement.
{"formula": "YBi2O4Cl", "space_group": "P4/mmm", "property": "spin–orbit splittings at the band edges", "method": {"name": "r²SCAN with spin–orbit coupling", "program": "dft", "known_error": "In our tests on 11 semiconductors with no atom heavier than tellurium, r²SCAN's split-off energies were typically 5% under the measured ones (in Carrier and Wei, arXiv:cond-mat/0403409), while its gaps are usually too narrow, and its spin splittings have had only one test against measurement (Sakano et al., arXiv:1205.3005)."}, "notes": ["The bands, and so the gap, were made self-consistent with spin–orbit coupling, with no atom moved.", "The crystal has an inversion, which with time reversal keeps every level twofold, so no band's spins are split.", "The remaining notes are on the crystal's structure and ground state.", "The gap in r²SCAN is typically 20 to 30% too narrow, by our tests.", "With spin–orbit coupling a gap in r²SCAN is usually too narrow, so it needn't be nearer the real one than the gap without."], "structure": {"cell": {"a": 3.86, "c": 8.981}, "sites": [["Y", "1a", 0, 0, 0], ["Bi", "2h", 0.5, 0.5, 0.2773], ["O", "4i", 0, 0.5, 0.1538], ["Cl", "1b", 0, 0, 0.5]], "relaxed_in": "r²SCAN", "starting_structure": "a measured one from the Crystallography Open Database"}, "values": {"r²SCAN_gap_without_the_coupling_eV": 1.87, "r²SCAN_gap_with_the_coupling_eV": 1.68, "valence_top_at": "R", "conduction_bottom_at": "Γ", "valence_spin_splitting_meV": 0, "valence_spin_splitting_coefficient_α_eV_Å": 0, "conduction_spin_splitting_meV": 0, "conduction_spin_splitting_coefficient_α_eV_Å": 0}, "measured": ["Measured: band gap 2.5 eV (powder, diffuse reflectance).", "Measured: optical gap 2.5 eV (from a Tauc plot that assumes an indirect gap, at an unstated temperature, by diffuse reflectance, on a powder)."], "ground_state": {"method": "r²SCAN", "program": "dft", "energy_above_hull_meV_per_atom": 0, "magnetic_order": "none"}, "notes_on_the_results": {"notes": ["Without the coupling, neither edge is a threefold level that lies clear of the other bands, so no split-off energy is given."]}, "run_times": {"this_property": ["r²SCAN+SOC single point with band energies (8 atoms, 72 k-points, with a search for the band edges over many further k-points): 8 s on 16 vCPUs (AMD EPYC)."]}}